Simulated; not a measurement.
{"formula": "LaMnRuAs2", "space_group": "I-4m2", "property": "magnetic ground state among collinear orders", "method": {"name": "r²SCAN", "program": "dft", "known_error": "On metals of V to Ni other than oxides and halides in our tests, it told rightly whether a magnet has a net moment or is an antiferromagnet in 82 of 96, made strong magnets' net moments 14% too large on average, and gave moments to 13 of 22 that have no magnetic order. Its competing phases and elements may have used any of our builds. Put on one zero, their energies agreed within 0.13 meV per atom in nine of ten, but about one magnetic run in fifty ended in another state."}, "notes": ["The moments are spins alone, and a site's is that within a sphere whose radius is about 0.4 of its atom's shortest bond.", "Plain r²SCAN's moments in the antiferromagnetic metals that we tested were about right where the measured ones are large, but 1 to 2 μB too high where those are about 2 μB or less. Plain r²SCAN also gives moments, small or large, to many metals that have no magnetic order."], "caution": "Some of these results are doubtful; see the notes after them.", "structure": {"cell": {"a": 3.991, "c": 12.181}, "sites": [["La", "2a", 0, 0, 0], ["Mn", "2c", 0, 0.5, 0.25], ["Ru", "2d", 0, 0.5, 0.75], ["As", "4e", 0, 0, 0.3707]], "relaxed_in": "r²SCAN", "starting_structure": "a calculated one from the Alexandria database"}, "values": {"magnetic_order": "antiferromagnetic", "kind_of_order_is_decided_in_this_method": true, "net_moment_μB_per_formula_unit": 0.0, "site_moments_μB": {"Mn": [3.55, -3.55], "As": [0.04, -0.04, 0.0]}, "list_of_orders": [{"order": "the ground state's order (spins opposed in half of the Mn–Mn pairs at 3.96 Å and half at 6.78 Å)", "energy_meV_per_magnetic_atom": -94}, {"order": "spins opposed in all of the Mn–Mn pairs at 3.96 Å and half at 6.78 Å", "energy_meV_per_magnetic_atom": -74}, {"order": "parallel spins", "energy_meV_per_magnetic_atom": 0}, {"order": "spins opposed in none of the Mn–Mn pairs at 3.96 Å and all at 6.78 Å", "energy_meV_per_magnetic_atom": 31}]}, "ground_state": {"method": "r²SCAN", "program": "dft", "energy_above_hull_meV_per_atom": 102}, "notes_on_the_results": {"notes": ["By their coarse meshes of k-points, the list's energies can be several meV off.", "Spins are opposed in half of the Mn–Mn pairs at 3.99 Å and in all at 5.64 Å. The spins form alternating (101) layers, 3.8 Å apart.", "This is the lowest state found from four collinear starts. The list's distances and energies, per Mn, are from rougher runs with fewer k-points, on the structure relaxed from parallel spins. With the two compared states relaxed and with the full k-points, this state lies 101 meV per Mn below parallel spins.", "In its magnetic order, a distortion strains the crystal by up to 0.3% and shifts atoms by up to 0.01 Å, which is averaged out in the structure that is given."]}}